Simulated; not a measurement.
{"formula": "MgHgTe2", "space_group": "R3m", "property": "Seebeck coefficient against doping and temperature", "of": {"carriers": "holes"}, "method": {"name": "Boltzmann equation at a constant relaxation time, on HSE06's bands with spin–orbit coupling, as our own script fitted them to its levels and r²SCAN's", "program": "The DFT code and BoltzTraP2 26.3.1", "known_error": "In our tests on 16 doped crystals with gaps under 1 eV in r²SCAN, it missed 66 measured coefficients by 20 μV/K in the median, and nine in ten by under 70."}, "notes": ["BoltzTraP2 interpolated the bands from 130 k-points that symmetry leaves distinct, and misses further points near the edges by about 2 meV.", "Each mass is that of one parabolic band with as many holes and the same conductivity or Seebeck coefficient. Those are of the holes alone, and count the undoped crystal's own among them.", "The values without an axis are for grains of all orientations side by side.", "While one sign of carrier conducts, the coefficient depends on how the relaxation time changes with energy, and not on its length. The second set of values has scattering in proportion to the density of states, which in doped crystals missed measurements by more, nearly always falling short, and sometimes had the wrong sign.", "Doping only moves the Fermi level in the static crystal's bands, which is crude at 10²¹ per cm³. Phonon drag and polarons are left out, and whether the crystal can be so doped or so heated isn't calculated.", "The remaining notes are on the crystal's structure and ground state.", "The ground state's two gaps alone don't show whether spin–orbit coupling has inverted the bands.", "Without spin–orbit coupling, a narrow gap in r²SCAN+rVV10 of a compound of Sb, Te, Hg or Tl can be too wide as well as too narrow.", "With spin–orbit coupling a gap in r²SCAN+rVV10 is usually too narrow, unless the bands are inverted, so it needn't be nearer the real one than the gap without."], "caution": "Some of these results are doubtful; see the notes after them.", "structure": {"cell": {"a": 4.598, "c": 22.305}, "sites": [["Mg", "3a", 0, 0, 0], ["Hg", "3a", 0, 0, 0.4982], ["Te", "3a", 0, 0, 0.371], ["Te", "3a", 0, 0, 0.8747]], "relaxed_in": "r²SCAN+rVV10", "starting_structure": "a calculated one from the Alexandria database"}, "values": {"net_doping_per_cm3": [1e+18, 1e+19, 1e+20, 1e+21], "seebeck_coefficient_microvolt_per_K": {"300 K": [376, 199, 96, 25], "600 K": [518, 326, 166, 51], "900 K": [484, 397, 217, 78]}, "seebeck_coefficient_with_scattering_by_density_of_states_microvolt_per_K": {"300 K": [283, 108, 28, 8], "600 K": [404, 217, 79, 20], "900 K": [-193, 274, 128, 33]}, "seebeck_coefficient_by_axis_microvolt_per_K": {"a": {"300 K": [372, 195, 93, 23], "600 K": [512, 321, 162, 48], "900 K": [489, 391, 212, 73]}, "c": {"300 K": [435, 253, 125, 33], "600 K": [574, 380, 202, 66], "900 K": [446, 442, 254, 98]}}, "conductivity_over_relaxation_time_1e18_per_ohm_m_s": {"300 K": [0.088, 0.79, 5.4, 36], "600 K": [0.061, 0.59, 5.0, 35], "900 K": [0.056, 0.5, 4.6, 34]}, "conductivity_over_relaxation_time_by_axis_1e18_per_ohm_m_s": {"a": {"300 K": [0.13, 1.1, 7.2, 44], "600 K": [0.083, 0.8, 6.6, 43], "900 K": [0.074, 0.66, 6.0, 42]}, "c": {"300 K": [0.015, 0.15, 1.7, 19], "600 K": [0.017, 0.17, 1.8, 19], "900 K": [0.021, 0.18, 1.8, 19]}}, "undoped_seebeck_coefficient_microvolt_per_K": {"600 K": -418, "900 K": -291}, "undoped_seebeck_coefficient_with_scattering_by_density_of_states_microvolt_per_K": {"600 K": -625, "900 K": -416}, "undoped_seebeck_coefficient_by_axis_microvolt_per_K": {"a": {"600 K": -382, "900 K": -272}, "c": {"600 K": -566, "900 K": -368}}, "undoped_conductivity_over_relaxation_time_1e18_per_ohm_m_s": {"600 K": 0.0021, "900 K": 0.043}, "undoped_conductivity_over_relaxation_time_by_axis_1e18_per_ohm_m_s": {"a": {"600 K": 0.0025, "900 K": 0.051}, "c": {"600 K": 0.0012, "900 K": 0.026}}, "undoped_carriers_of_each_sign_per_cm3": {"600 K": 5800000000000000.0, "900 K": 1.4e+17}, "fermi_level_below_the_valence_band_top_eV": {"300 K": [-0.05, 0.02, 0.13, 0.41], "600 K": [-0.17, -0.05, 0.1, 0.4], "900 K": [-0.32, -0.14, 0.05, 0.38]}, "conductivity_mass_in_electron_masses": {"300 K": [0.32, 0.36, 0.53, 0.79], "600 K": [0.46, 0.48, 0.56, 0.8], "900 K": [0.56, 0.57, 0.61, 0.83]}, "seebeck_mass_in_electron_masses": {"300 K": [0.4, 0.44, 0.74, 0.82], "600 K": [0.61, 0.63, 0.77, 0.86], "900 K": [0.73, 0.74, 0.8, 0.9]}, "highest_power_factor_over_relaxation_time_1e10_W_per_m_K2_s": {"300 K": 5.3, "600 K": 15, "900 K": 26}, "doping_at_that_power_factor_per_cm3": {"300 K": 2e+20, "600 K": 2e+20, "900 K": 3e+20}, "seebeck_coefficient_at_that_power_factor_microvolt_per_K": {"300 K": 79, "600 K": 127, "900 K": 145}, "with_a_coefficient_of_at_least_100_microvolt_per_K": {"highest_power_factor_over_relaxation_time_1e10_W_per_m_K2_s": {"300 K": 4.8}, "doping_at_that_power_factor_per_cm3": {"300 K": 9e+19}, "seebeck_coefficient_at_that_power_factor_microvolt_per_K": {"300 K": 101}}, "gap_of_these_bands_eV": 0.74}, "ground_state": {"method": "r²SCAN+rVV10", "program": "dft", "energy_above_hull_meV_per_atom": 11, "magnetic_order": "none"}, "notes_on_the_results": {"notes": ["The bands are r²SCAN's, corrected by a fit to HSE06's own levels at 51 k-points. Near the edges the fit misses a point that is left out of it by about 4 meV, on average.", "The bands have a gap of 0.74 eV, against a gap of 0.42 eV in r²SCAN with spin–orbit coupling.", "Within 0.3 eV of their top, the valence bands have maxima at Γ (one valley), at a point near k = (0.02, 0, 0.02) (one valley, with one spin, 0.12 eV lower) and at Γ (one valley, with one spin, 0.14 eV lower). Here k is in the reciprocal axes of the conventional cell. Valleys with a barrier of under 15 meV between them count as one. Where the coupling parts the spins, a valley that is named for a point may lie beside it.", "The undoped crystal's own electrons and holes change the coefficient by 10 μV/K or more up to 10¹⁸ per cm³ at 900 K, and the second set's often at heavier doping and lower temperature too. Those values hang on the gap, and on giving electrons and holes the same relaxation time.", "The undoped values hang on the gap, and the coefficient above all on the assumption that electrons and holes have the same relaxation time. At 600 K they hold only for a perfect crystal, since a real one's defects can outnumber so few carriers. At 300 K the gap is too wide for the sums to give them.", "The highest power factor is sought among the dopings of 10¹⁷ to 10²¹ per cm³ that give the coefficient the carriers' own sign, and leave the Fermi level within 0.5 eV of the gap. At 300 K its coefficient is under 100 μV/K in size, so the carriers' own conduction of heat would leave a poor thermoelectric."]}, "run_times": {"this_property": ["r²SCAN single point, 2 runs (4 atoms): 4 s (64 k-points) and 5 s (256 k-points) on 4 vCPUs (AMD EPYC 9R45).", "r²SCAN single point with band energies, 2 runs (4 atoms, 196 k-points): 7 s (bands at 3 k-points) and 10 s (bands at 98 k-points) on 4 vCPUs.", "r²SCAN+SOC single point with band energies, 5 runs (4 atoms, 196 k-points): from 14 s (bands at 6 k-points) to 43 s (bands at 35 k-points) on 4 vCPUs, summing to 2.2 min.", "r²SCAN+SOC single point with band energies, 2 runs (4 atoms, 196 k-points): 7 s (bands at 41 k-points) and 13 s (bands at 55 k-points) on 16 vCPUs (AMD EPYC).", "Gaussian-process model of a hybrid's correction to the bands, 3 runs: 1 to 2 s each on 4 vCPUs (AMD EPYC), summing to 5 s.", "HSE06+SOC single point with band energies, 2 runs (4 atoms, 49 k-points, light settings): 80 s (bands at 19 k-points) and 1.9 min (bands at 24 k-points) on 16 vCPUs (AMD EPYC).", "BoltzTraP2, band interpolation and Boltzmann transport (4 atoms, 8 bands, 130 irreducible k-points): 9 s on 4 vCPUs (AMD EPYC).", "BoltzTraP2, band interpolation and search for valleys (4 atoms, 8 bands, 130 irreducible k-points): 9 s on 4 vCPUs (AMD EPYC).", "Together these used 69 vCPU-minutes."]}}